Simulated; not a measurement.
{"formula": "NiGa2Cl8", "space_group": "C2/c", "property": "effective masses", "method": {"name": "r²SCAN+U+rVV10 without spin–orbit coupling or phonons, as the bare bands' conductivity masses, averaged over each edge's carriers at 300 K", "program": "The DFT code and BoltzTraP2 26.3.1"}, "notes": ["A carrier's mass is the harmonic mean over directions.", "The distance to the next band is the least at one k-point, among the states within 0.1 eV of the edge.", "The moments are held in their order, which a real crystal may have lost at 300 K. Another order, even of nearly the same energy, can halve or double a heavy mass.", "Values are capped at 50 mₑ. A heavier mass is only rough, and the interpolation's noise can make it far too light.", "These masses can depend strongly on the U, and with the same U two codes differed by a quarter in one of our tests. Real carriers in such a crystal may hop as small polarons, which are left out.", "Coordinates of k are in the reciprocal axes of the conventional cell.", "The remaining notes are on the crystal's structure and ground state.", "In our tests on five chlorides and bromides, the gap in r²SCAN with a U was up to 1.5 eV too narrow.", "r²SCAN+U+rVV10 can choose the wrong magnetic order, or give one to a crystal that really has none."], "caution": "Some of these results are doubtful; see the notes after them.", "structure": {"cell": {"a": 16.853, "b": 7.423, "c": 11.56, "beta": 131.81}, "sites": [["Ni", "4e", 0, -0.0078, 0.25], ["Ga", "8f", 0.0881, 0.2533, 0.5358], ["Cl", "8f", 0.0735, 0.223, 0.1963], ["Cl", "8f", 0.0866, 0.248, 0.725], ["Cl", "8f", 0.1557, 0.0057, 0.5227], ["Cl", "8f", 0.1654, 0.4938, 0.5565]], "relaxed_in": "r²SCAN+U+rVV10 (U = 2.4 eV on Ni)", "starting_structure": "a calculated one from the Materials Project"}, "values": {"electron_mass_mₑ": 32, "electron_masses_by_direction_mₑ": {"along b": 11, "at 13° from a": "over 50", "at 13° from the normal to the ab plane": "over 50"}, "electron_density_of_states_mass_mₑ": 18, "effective_density_of_conduction_states_at_300_K_per_cm3": 1.9e+21, "conduction_bottom_at": "zone-boundary point k = (0.5, 0.5, −0.5)", "distance_to_the_next_conduction_band_of_its_spin_eV": 0.0, "hole_mass_mₑ": 9.6, "hole_masses_by_direction_mₑ": {"at 14° from the normal to the ab plane": 6.9, "along b": 9.8, "at 14° from a": 15}, "hole_density_of_states_mass_mₑ": 7.8, "effective_density_of_valence_states_at_300_K_per_cm3": 5.4e+20, "valence_top_at": "Γ", "distance_to_the_next_valence_band_of_its_spin_eV": 0.0}, "ground_state": {"method": "r²SCAN+U+rVV10", "program": "dft", "energy_above_hull_meV_per_atom": 0, "magnetic_order": "antiferromagnetic", "kind_of_order_is_decided_in_this_method": false}, "notes_on_the_results": {"notes": ["Electrons, whose edge lies at the zone-boundary point k = (0.5, 0.5, −0.5): 10.9 mₑ along b, 2400 at 13° from a and 3200 at 13° from the normal to the ab plane, with a harmonic mean of 32.5. Their density-of-states mass, with all bands and valleys, is 17.6 mₑ. At the edge's own wavevector, the next band of its spin lies 0.08 eV higher. Among the states within 0.1 eV of the edge, that vertical distance falls to zero.", "The remaining notes are on the crystal's structure and ground state.", "The magnetic order is undecided, since the lowest states are too close to rank with confidence."], "on_the_method": {"known_error": "We have no test on magnets or on bands as narrow as its electrons' and holes', whose masses depend strongly on the functional and the U, and whose real carriers often hop as small polarons."}}, "run_times": {"this_property": ["r²SCAN+U+rVV10 single point with band energies, 6 runs (22 atoms, 75 k-points, spin-polarised): from 36 s (bands at 2 k-points) to 4.7 min (bands at 320 k-points) on 16 vCPUs (AMD EPYC), summing to 14 min.", "BoltzTraP2, band interpolation and Boltzmann transport (22 atoms, 24 bands, 274 irreducible k-points): 10 s on 4 vCPUs (AMD EPYC).", "Together these used 3.6 vCPU-hours."]}}